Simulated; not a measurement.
{"formula": "SnV3O8", "space_group": "Cm", "property": "magnetic ground state among collinear orders", "method": {"name": "r²SCAN+U (U = 1 eV on V)", "program": "dft", "known_error": "On oxides and halides with a U in our tests, it told rightly whether a magnet has a net moment or is an antiferromagnet in 158 of 184, missed measured ordered moments by 0.3 μB on average, and gave an order to 10 of 11 that really have none. Its competing phases and elements may have used one too. Put on one zero, their energies agreed within 0.13 meV per atom in nine of ten, but about one magnetic run in fifty ended in another state."}, "notes": ["The moments are spins alone, and a site's is that within a sphere whose radius is about 0.4 of its atom's shortest bond.", "A label such as V1 counts that element's sites, in the structure's order.", "The values with spin–orbit coupling rest on a further run, with no atom moved and the spins started along c. All the others leave it out.", "Another structure of this formula, one from Alexandria in space group P2, lies 34 meV per atom below the crystal.", "A U can give moments to a compound with one d electron that really has none, as it does the metal SrVO₃, and VO₂, whose ions really pair."], "caution": "Some of these results are doubtful; see the notes after them.", "structure": {"cell": {"a": 12.307, "b": 3.791, "c": 6.545, "beta": 106.84}, "sites": [["Sn", "2a", 0, 0, 0], ["V", "2a", 0.0944, 0, 0.5821], ["V", "2a", 0.2945, 0, 0.9744], ["V", "2a", 0.3952, 0, 0.563], ["O", "2a", 0.0702, 0, 0.3142], ["O", "2a", 0.1415, 0, 0.9175], ["O", "2a", 0.2566, 0, 0.6703], ["O", "2a", 0.337, 0, 0.3041], ["O", "2a", 0.4577, 0, 0.9442], ["O", "2a", 0.5587, 0, 0.5998], ["O", "2a", 0.8306, 0, 0.0026], ["O", "2a", 0.938, 0, 0.6419]], "relaxed_in": "r²SCAN+U (U = 1 eV on V)", "starting_structure": "a calculated one from the Alexandria database"}, "values": {"magnetic_order": "ferromagnetic", "kind_of_order_is_decided_in_this_method": true, "net_moment_μB_per_formula_unit": 3.0, "magnetisation_T": 0.24, "site_moments_μB": {"V1": 0.67, "V2": 1.0, "V3": 0.73, "O1": -0.06, "O3": -0.1, "O4": -0.11, "O6": -0.03, "O7": -0.05}, "with_spin_orbit": {"sizes_of_spin_moments_μB": {"V": {"from": 0.66, "to": 1.0}}, "net_spin_moment_μB_per_formula_unit": 3.0}, "without_it_on_the_same_k_points": {"sizes_of_spin_moments_μB": {"V": {"from": 0.67, "to": 1.0}}, "net_spin_moment_μB_per_formula_unit": 3.0}, "list_of_orders": [{"order": "parallel spins", "energy_meV_per_magnetic_atom": 0}, {"order": "spins opposed in all of the V1–V3 pairs at 3.07 Å, none of the V2–V3 pairs at 3.27 Å, none at 3.69 Å, none of the V1–V3 pairs at 3.74 Å and none of the V1–V1 pairs at 3.79 Å", "energy_meV_per_magnetic_atom": 8.9}, {"order": "spins opposed in none of the V1–V3 pairs at 3.07 Å, none of the V2–V3 pairs at 3.27 Å, all at 3.69 Å, none of the V1–V3 pairs at 3.74 Å and none of the V1–V1 pairs at 3.79 Å", "energy_meV_per_magnetic_atom": 11.2}, {"order": "spins opposed in half of the V1–V3 pairs at 3.07 Å, all of the V2–V3 pairs at 3.27 Å, all at 3.69 Å, all of the V1–V3 pairs at 3.74 Å and all of the V1–V1 pairs at 3.79 Å", "energy_meV_per_magnetic_atom": 50}]}, "ground_state": {"method": "r²SCAN+U", "program": "dft", "energy_above_hull_meV_per_atom": 71}, "notes_on_the_results": {"notes": ["By their coarse meshes of k-points, the list's energies can be several meV off.", "The pairs that O bridges at over 140° are V–O–V at 3.69 to 3.79 Å (144 to 169°).", "This is the lowest state found from 25 collinear starts. The list's distances and energies, per V, are from rougher runs with fewer k-points, on the structure relaxed from parallel spins. The list leaves out further states, from +19.4 up.", "The electrons with a U may settle in several states, and this is the lowest that a search found in this cell."]}}